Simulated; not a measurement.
{"material": "amorphous Si at 2.332 g/cm³", "nominal_atomic_percent": {"Si": 100.0}, "how_its_cells_were_made": "Learned potentials (NEPs) cooled 6 melts of about 100 atoms (starting temperature 1800 to 2000 K) at 1.6 to 1.7 K/ps, at the stated density. Of several coolings of each, the amorphous one of lowest energy was annealed by the learned potential PET-MAD. The amorphous ones were 6 from NEP89. VASP, in r²SCAN+rVV10 without spin, then relaxed each glass's atoms at 0 K. Springs hindered gas molecules from forming while it was hot. The density is an input. So fast a quench leaves far more dangling bonds than a real film has, and the composition may really crystallise or unmix.", "cell": "Number 4 of 6. One cell's values scatter about the glass's.", "atoms_in_the_cell": {"Si": 100}, "structure": {"method": "A learned potential's quench, last relaxed in r²SCAN+rVV10 by our DFT code.", "cubic_cell_side_angstrom": 12.599, "positions_angstrom": {"Si": [[2.08, 4.89, 9.0], [0.13, 7.18, 7.13], [3.31, 9.64, 1.84], [11.98, 8.46, 11.91], [6.25, 12.58, 2.12], [0.52, 10.39, 11.24], [3.12, 3.45, 10.42], [2.04, 1.56, 11.08], [4.29, 10.42, 10.88], [1.3, 10.44, 9.03], [0.8, 6.6, 12.11], [9.79, 1.84, 0.43], [11.69, 0.93, 4.67], [11.21, 11.15, 2.22], [7.23, 7.59, 12.56], [6.28, 5.14, 3.82], [8.08, 8.29, 10.48], [4.9, 7.24, 8.42], [11.35, 11.92, 11.15], [9.85, 5.46, 11.27], [9.44, 6.87, 6.29], [2.13, 6.32, 1.44], [12.43, 7.69, 4.86], [7.98, 0.73, 3.54], [5.13, 4.6, 11.26], [2.0, 1.83, 6.61], [1.96, 8.79, 3.65], [11.55, 8.9, 1.58], [9.01, 3.98, 9.76], [2.98, 0.38, 0.35], [3.74, 8.57, 6.99], [5.17, 1.24, 0.39], [10.3, 7.6, 10.39], [3.31, 11.58, 9.05], [0.1, 4.92, 7.68], [4.97, 3.51, 0.73], [7.74, 10.38, 9.57], [11.96, 2.75, 0.12], [7.19, 4.05, 5.78], [10.2, 5.72, 1.92], [2.08, 6.91, 10.17], [9.9, 12.06, 4.02], [10.26, 8.32, 4.64], [2.91, 4.14, 1.86], [6.35, 1.14, 10.95], [7.13, 7.25, 6.46], [10.7, 7.84, 8.04], [4.2, 4.06, 3.88], [7.39, 9.5, 5.8], [1.35, 10.6, 4.99], [8.61, 1.94, 10.9], [10.0, 12.11, 0.47], [1.77, 8.3, 8.28], [7.23, 0.63, 7.44], [5.59, 1.71, 8.73], [3.96, 5.21, 7.61], [3.41, 7.48, 4.95], [3.24, 1.37, 8.74], [6.99, 4.15, 1.79], [4.1, 8.06, 10.46], [9.88, 11.3, 9.37], [6.98, 1.74, 5.38], [4.83, 10.91, 3.13], [9.53, 10.31, 5.54], [4.41, 10.8, 7.16], [5.83, 3.83, 7.74], [3.57, 11.44, 5.07], [11.3, 1.8, 8.47], [5.1, 1.9, 3.99], [12.31, 1.5, 10.67], [8.32, 5.59, 0.48], [9.48, 4.56, 5.89], [10.16, 4.08, 3.63], [0.4, 12.04, 3.38], [7.16, 7.0, 8.79], [0.39, 7.32, 2.68], [10.57, 3.92, 7.91], [6.86, 4.83, 9.52], [2.97, 5.22, 5.48], [6.7, 10.93, 7.47], [9.67, 7.95, 2.43], [12.28, 3.13, 3.96], [2.05, 0.81, 2.53], [1.07, 3.88, 5.82], [0.95, 2.74, 1.98], [2.58, 10.73, 12.47], [12.55, 0.71, 6.83], [4.13, 7.46, 1.57], [10.7, 10.15, 7.52], [6.51, 11.38, 11.22], [6.41, 9.3, 3.65], [5.08, 6.85, 12.13], [8.7, 2.62, 2.38], [9.21, 0.82, 8.87], [5.33, 7.25, 3.63], [7.74, 9.09, 1.71], [3.13, 1.03, 4.69], [0.2, 11.01, 7.07], [7.73, 11.23, 0.68], [11.67, 5.07, 0.04]]}}, "density": {"method": "It's an input.", "g_per_cm3": 2.33}, "pressure": {"method": "The static pressure at that density, in r²SCAN+rVV10 by our DFT code.", "known_error": "It was within 1.5 GPa of VASP's in 19 films. It depends on the quench, and isn't a prediction of a deposited film's stress.", "gpa": 0.5}, "thermal_conductivity": {"method": "Calculated by the harmonic theory of Allen and Feldman, in r²SCAN+rVV10 without spin, by our plane-wave PAW DFT code. That relaxed the cell's atoms again at its volume, to 0.003 eV/Å, and found its force constants by perturbation theory, at 500 eV and the k-point (¼, ¼, ¼). They were interpolated to 4×4×4 wavevectors. The long-ranged forces of the Born charges are left out in this cell, where the filled and empty levels at that k-point, which may be a defect's, lie within 0.5 eV, and the levels there are smeared by 0.05 eV. A mode's diffusivity sums its couplings to the others by the heat flux, and we gave that sum's delta function a Gaussian's standard deviation of 1.1 meV, which is four spacings of the lower half of the modes. The modes have Bose–Einstein statistics, and the structure is frozen at every temperature. Anharmonicity, the long free paths of sound waves, any electrons' heat and a film's interfaces are left out.", "known_error": "It failed its check, and can read far too low. For 17 films of silicon nitride, silicon and carbon at room temperature, it gave a median 0.7 of the measured value, and 0.4 to 1.0 for eight in ten. It told them apart no better than one constant does. Hydrogenated silicon came out at a third of the measured value, and a bulk diamond-like carbon at under a tenth. Three carbon films read 0.8 to 1.5 at room temperature, and 0.4 to 0.9 at 100 K.", "cautions": ["Some of these results are doubtful; see the notes after them."], "at_300_k_w_per_m_k": 0.948, "along_x_y_and_z_at_300_k_w_per_m_k": [0.946, 0.83, 1.07], "by_temperature_w_per_m_k": {"100 K": 0.554, "150 K": 0.742, "200 K": 0.847, "250 K": 0.909, "300 K": 0.948, "400 K": 0.99, "500 K": 1.01, "600 K": 1.02}, "notes_on_the_results": {"cautions": ["In this cell, halving or doubling the Gaussian changes the value at 300 K by 17%.", "In this cell, halving or doubling the Gaussian changes the value at 100 K by 23%."]}}, "run_times": ["r²SCAN+rVV10 relaxation, perturbation theory and Allen–Feldman sums in our DFT code (100 atoms): 1,594 s on 16 vCPUs (AMD EPYC)."]}